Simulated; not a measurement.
{"formula": "La4Rh12B3As", "space_group": "Im-3m", "property": "relaxed structure and formation energy", "method": {"name": "r²SCAN", "program": "dft", "known_error": "On alloys and other crystals with few anions or none in our tests, it missed measured formation enthalpies by 0.05 eV per atom and volumes by 1.5% on average. Its competing phases and elements may have used any of our builds. Put on one zero, their energies agreed within 0.13 meV per atom in nine of ten, but about one magnetic run in fifty ended in another state."}, "notes": ["A learned potential took the relaxation's first steps, and DFT finished it. No distortion of lower symmetry was looked for, except any that an order of spins or orbitals brings, so the crystal may be unstable against one.", "The hull is built from a list of measured and predicted phases of these elements, in the same method. Most of those were relaxed by a learned potential and then loosely by DFT, which in a few left the potential's cell as it was.", "In our tests the cohesive energies of 22 transition metals missed by 0.4 eV per atom on average, and a compound carries its elements' errors in proportion.", "The states at the Fermi level are averaged over about 0.1 eV.", "A label such as Rh1 counts that element's sites, in the structure's order.", "Our list of phases has no other structure of this formula, so none was compared."], "values": {"formation_energy_eV_per_atom": -0.7, "energy_above_hull_meV_per_atom": 51, "cohesive_energy_eV_per_atom": 5.82, "band_gap_eV": 0.0, "states_at_fermi_level_per_eV_per_atom": 0.61, "unenhanced_sommerfeld_coefficient_mJ_per_K2_per_mol_of_atoms": 1.44, "density_g_per_cm3": 9.6, "volume_Å3_per_atom": 16.41, "magnetic_order": "none", "dimensions_of_bonding": 3, "is_polar": false, "nearest_neighbours_Å": {"Rh–B": 2.01, "Rh–As": 2.34, "La–Rh": 3.07}, "neighbours": {"La": "12 Rh (6 at 3.07 and 6 at 3.08 Å) [cuboctahedron]", "Rh1": "2 B at 2.17 Å (180° apart), 8 Rh (4 at 2.96 and 4 at 3.07 Å) and 4 La at 3.07 Å", "Rh2": "1 B at 2.01 Å, 1 As at 2.34 Å (B–Rh–As 180°), 4 Rh at 2.96 Å and 4 La at 3.08 Å", "B": "6 Rh (2 at 2.01 and 4 at 2.17 Å) [BRh₆ octahedron]", "As": "6 Rh at 2.34 Å [AsRh₆ octahedron]"}, "lowest_mixture_of_other_formulas": [{"formula": "LaRh3B", "space_group": "Pm-3m", "share_of_atoms": 0.75, "formation_energy_eV_per_atom": -0.733, "structure_is_from": "the Materials Project"}, {"formula": "LaRh2As", "space_group": "Cmcm", "share_of_atoms": 0.2, "formation_energy_eV_per_atom": -1.006, "structure_is_by_analogy": true}, {"formula": "Rh", "share_of_atoms": 0.05}], "energy_above_that_mixture_meV_per_atom": 51}, "structure": {"cell": {"a": 8.69}, "sites": [["La", "8c", 0.25, 0.25, 0.25], ["Rh", "12d", 0.25, 0, 0.5], ["Rh", "12e", 0.269, 0, 0], ["B", "6b", 0, 0.5, 0.5], ["As", "2a", 0, 0, 0]], "relaxed_in": "r²SCAN", "before_relaxation": {"source": "a calculated one from the Alexandria database", "space_group": "Im-3m", "cell": {"a": 8.748}, "sites": [["La", "8c", 0.25, 0.25, 0.25], ["Rh", "12d", 0.25, 0, 0.5], ["Rh", "12e", 0.269, 0, 0], ["B", "6b", 0, 0.5, 0.5], ["As", "2a", 0, 0, 0]]}}, "notes_on_the_results": {"notes": ["The formation energy is relative to double hcp La, fcc Rh, α-rhombohedral B and black As (not its usual form).", "No lower state came from starting with parallel spins."]}, "run_times": {"relaxation_and_ground_state": ["The learned potential PET-MAD, first guess at the structure, which DFT may not use (20 atoms): 11 s on 4 vCPUs (AMD EPYC).", "r²SCAN single point, 5 runs (20 atoms): from 20 s (5×5×5 k-mesh, light settings) to 45 s (5×5×5 k-mesh, spin-polarised, light settings) on 4 vCPUs (Intel Xeon), summing to 2.4 min.", "r²SCAN relaxation (20 atoms, 5×5×5 k-mesh, 4 steps): 7 s on 16 vCPUs (AMD EPYC).", "r²SCAN single point with band energies (20 atoms, 6×6×6 k-mesh, bands at 47 k-points): 12 s on 16 vCPUs (AMD EPYC).", "Together these used 15 vCPU-minutes."]}}